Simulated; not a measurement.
{"material": "amorphous SiO₂/largely crystalline HfO₂ with an oxide layer of Ta, at 3.6×10¹⁴ cations/cm²", "family": "thinner and thicker dipole layers between amorphous silica and largely crystalline hafnia", "design": {"dopant": "Ta", "codopant": null, "share": 50, "cations": 4}, "added_cations_1e14_per_cm2": {"Ta": 3.63}, "method": "Learned potentials made this structure. NEP89 quenched the two films, and PET-MAD relaxed them, and then, with every mass set to 25 u, melted the middle of the stack at 5000 K, held it at 3200 K for 4.5 ps, cooled it to 1400 K in 9 ps and then to 100 K, and relaxed it. r²SCAN at 500 eV (PAW, Γ point, dipole correction) then relaxed it for up to 12 steps, towards 0.12 eV/Å. Atoms tagged 0 stayed where the potentials put them, and those tagged 2 moved as one body. The undoped stacks' and crystalline oxides' values were calculated beforehand in the DFT code, with the same PAW files. A threshold shift is the vacuum step of a blank, which is the same stack with a layer of HfO₂, less this stack's. The blank's layer has as many cations as this one. What HSE06 adds to the blank is taken from a blank with eight. No cell was tested for whether bonds still join the silica to the hafnia.", "check_against_measurements": "At this dose the method failed its check. With La, Al and Y, mean shifts from the blank were 0.165 V off, where predicting no shift gives 0.166, though the three came out in the measured order. From the stack with no layer, which wasn't the check's zero, they were 0.05 V off. The measured values were interpolated or scaled from other doses, and the other elements and quantities are unchecked at this one. Measured with Ta alone, in other stacks: about +0.1 V from a cap of unknown dose (Sato et al., VLSI Symposium 2008).", "limits": "There is no silicon channel, gate metal or fixed charge, and the layer was put at the interface by hand. The potentials have no explicit long-range electrostatics. PET-MAD's energies favour large dipoles more than r²SCAN's do, so it probably exaggerates differences between layers. The slab's free faces can set its gap. The melt's height is fixed by an assumed volume for each oxide, which the added thickness mostly repeats.", "note": "This is one small glass. Its step scatters from glass to glass by 0.6 to 1.2 V, depending on the layer, so only the mean of many is a prediction. A state's shares are as the DFT code divides it among the atoms, and another division would give other shares.", "zero_of_the_shifts": "The blank only adds HfO₂ to HfO₂, which should shift nothing, yet its vacuum step lies 0.21 ± 0.05 V from that of the stack with no layer, for an unknown cause. So the zero of these shifts is unsure by about that much, and those from the blank were mostly more negative than the measured ones.", "threshold_shift_of_all_cells_V": {"mean": -0.264, "standard_error": 0.068, "cells": 128, "mean_from_the_stack_with_no_layer": -0.051}, "r2SCAN": {"vacuum_step_hafnia_less_silica_eV": -1.65, "slab_gap_eV": 4.288, "highest_filled_state_shares": {"Si": 0.01, "O": 0.94, "Hf": 0.04, "Ta": 0.01}, "lowest_empty_state_shares": {"Si": 0.0, "O": 0.35, "Hf": 0.19, "Ta": 0.46}, "threshold_shift_V": 0.304, "largest_force_left_eV_per_angstrom": 0.091, "dopants": {"Ta": {"effective_coordination_number": 5.33, "oxygen_bond_angstrom": 1.951, "share_of_its_oxygens_on_Si": 0.32, "share_of_its_oxygens_on_Hf": 0.58}}, "Si_O_Si_bridges": 44, "oxygens_on_one_Si": 8, "O_O_bonds": 0}, "structure_from_the_learned_potentials": {"cell_angstrom": [10.5, 10.5, 28.0], "elements": "Si O Si O O Si Si O Si O O O O Si O Si O O O O Si O Si O O Si Si Si O O O O Si O O Si O O O Si O O O Si O Si O O O O O O O Si Si O O O O O O O Si Si Si O Si O O Si O O Hf Hf Hf Hf Hf O O O Hf Hf O Hf Hf O O O O O O Hf O O O O O O Hf Hf O Hf O O O O O O Hf O O O Hf O Hf O Hf Hf O O O O O Hf O Hf O O O O O Hf Hf O Hf Hf O O O O O O O O O O O O O O O Ta Ta Ta O O Ta O", "tags": "11110010100100000000010111100001010100101010001010110011000111111111001122212222211122112112121211111212111212122212112122121212122112212111212211111111111111", "positions_angstrom": [[7.007, 4.76, 8.994], [3.929, 1.892, 9.684], [0.221, 1.778, 11.182], [3.941, 2.3, 17.075], [0.617, 8.298, 5.651], [5.634, 7.336, 8.331], [4.263, 4.936, 10.162], [6.863, 6.361, 8.781], [1.321, 6.624, 13.736], [8.092, 10.269, 7.727], [0.619, 5.64, 5.786], [4.881, 8.242, 9.43], [3.835, 1.949, 5.16], [0.667, 4.243, 6.616], [4.625, 6.351, 7.505], [8.202, 0.136, 6.132], [4.425, 3.103, 7.402], [7.179, 9.641, 5.32], [0.771, 4.534, 8.215], [8.822, 2.155, 8.361], [4.677, 1.736, 8.24], [5.54, 4.226, 9.464], [8.435, 2.931, 6.994], [2.798, 7.886, 11.076], [1.366, 2.587, 17.341], [3.375, 4.527, 12.896], [3.089, 1.022, 10.765], [1.352, 7.004, 6.246], [7.817, 1.752, 6.009], [5.42, 7.312, 5.159], [9.778, 3.491, 6.294], [0.428, 8.862, 10.237], [3.579, 0.453, 5.803], [7.72, 2.622, 12.023], [2.006, 3.444, 6.184], [4.398, 7.789, 10.893], [9.753, 10.49, 5.652], [1.272, 7.04, 7.88], [4.86, 6.246, 10.904], [5.799, 8.831, 5.725], [5.108, 1.14, 14.447], [2.869, 7.014, 5.698], [1.812, 1.756, 11.493], [7.788, 0.97, 8.775], [6.238, 1.427, 8.564], [0.658, 9.84, 6.148], [8.05, 4.534, 10.226], [2.009, 0.063, 5.594], [0.836, 6.282, 10.314], [0.725, 9.852, 7.757], [7.892, 0.544, 10.321], [9.708, 0.933, 12.179], [3.978, 0.544, 7.381], [3.627, 3.347, 6.006], [1.188, 7.69, 11.051], [0.138, 0.972, 9.757], [5.976, 8.555, 7.318], [4.214, 4.76, 5.407], [7.401, 4.099, 7.517], [1.98, 5.349, 12.993], [0.726, 7.627, 12.599], [2.472, 10.341, 9.82], [8.645, 3.929, 11.629], [1.496, 5.79, 8.93], [8.108, 1.047, 11.849], [3.665, 4.092, 11.367], [0.935, 10.12, 9.338], [8.668, 4.973, 12.91], [4.566, 9.791, 5.242], [4.319, 6.324, 5.902], [10.127, 3.299, 11.24], [3.021, 5.325, 9.192], [6.815, 4.34, 21.309], [9.402, 2.587, 22.408], [4.152, 9.589, 22.401], [2.524, 4.255, 17.388], [9.404, 9.587, 22.405], [8.255, 0.84, 22.833], [5.406, 6.088, 20.825], [2.684, 6.089, 21.02], [1.568, 4.34, 21.312], [5.291, 6.153, 18.675], [2.416, 1.034, 15.422], [10.423, 2.564, 18.742], [9.401, 6.086, 22.407], [5.446, 4.343, 22.784], [9.345, 5.507, 16.806], [9.242, 0.798, 19.029], [0.196, 7.842, 22.774], [6.523, 9.665, 17.182], [3.981, 7.797, 19.042], [1.568, 7.84, 21.304], [4.265, 6.692, 16.791], [8.254, 4.34, 22.836], [1.569, 6.074, 17.293], [0.195, 4.335, 22.782], [5.105, 8.842, 14.508], [1.237, 0.784, 19.15], [2.584, 7.896, 17.58], [2.523, 0.718, 17.513], [2.454, 7.375, 14.669], [6.817, 7.835, 21.306], [4.004, 0.826, 19.015], [2.681, 2.592, 21.024], [3.756, 9.559, 17.188], [3.251, 3.008, 13.426], [9.001, 9.699, 17.066], [0.157, 2.582, 20.826], [5.179, 2.564, 18.717], [7.936, 6.086, 21.014], [6.547, 7.897, 19.07], [5.403, 2.598, 20.824], [6.819, 0.84, 21.306], [2.681, 9.59, 21.012], [10.363, 9.531, 18.672], [5.444, 0.841, 22.773], [7.847, 0.846, 17.594], [5.133, 9.591, 18.706], [8.255, 7.833, 22.833], [9.265, 7.689, 18.556], [7.931, 2.592, 21.019], [3.005, 7.844, 22.831], [1.275, 9.499, 17.25], [4.152, 2.591, 22.41], [1.238, 7.812, 19.174], [1.566, 0.84, 21.306], [9.193, 4.339, 18.948], [3.005, 0.838, 22.832], [1.231, 4.333, 19.188], [0.154, 9.591, 20.82], [5.446, 7.84, 22.777], [7.743, 8.004, 17.226], [4.367, 7.024, 14.827], [3.004, 4.343, 22.841], [4.154, 6.09, 22.41], [10.476, 5.997, 18.629], [5.404, 9.586, 20.817], [6.855, 6.016, 17.383], [6.537, 0.844, 19.168], [6.556, 4.29, 19.139], [0.161, 6.085, 20.827], [0.099, 6.133, 14.643], [0.195, 0.835, 22.78], [7.928, 9.587, 21.024], [5.173, 8.624, 12.001], [7.7, 4.266, 15.476], [4.506, 5.515, 13.565], [6.599, 2.592, 17.266], [9.033, 2.543, 17.198], [4.066, 0.486, 11.96], [3.247, 4.172, 15.594], [5.333, 10.182, 13.173], [3.695, 2.267, 15.075], [8.763, 5.653, 14.795], [7.126, 0.127, 12.77], [4.08, 4.43, 18.644], [7.853, 4.222, 17.475], [7.876, 7.227, 15.234]]}, "structure_after_r2SCAN": {"cell_angstrom": [10.5, 10.5, 28.0], "elements": "Si O Si O O Si Si O Si O O O O Si O Si O O O O Si O Si O O Si Si Si O O O O Si O O Si O O O Si O O O Si O Si O O O O O O O Si Si O O O O O O O Si Si Si O Si O O Si O O Hf Hf Hf Hf Hf O O O Hf Hf O Hf Hf O O O O O O Hf O O O O O O Hf Hf O Hf O O O O O O Hf O O O Hf O Hf O Hf Hf O O O O O Hf O Hf O O O O O Hf Hf O Hf Hf O O O O O O O O O O O O O O O Ta Ta Ta O O Ta O", "tags": "11110010100100000000010111100001010100101010001010110011000111111111001122212222211122112112121211111212111212122212112122121212122112212111212211111111111111", "positions_angstrom": [[6.973, 4.75, 8.98], [3.924, 1.854, 9.693], [0.183, 1.655, 11.173], [3.561, 1.739, 16.957], [0.617, 8.298, 5.651], [5.634, 7.336, 8.331], [4.225, 4.904, 10.176], [6.863, 6.361, 8.781], [1.112, 6.329, 13.814], [8.092, 10.269, 7.727], [0.619, 5.64, 5.786], [4.761, 8.161, 9.395], [3.835, 1.949, 5.16], [0.667, 4.243, 6.616], [4.625, 6.351, 7.505], [8.202, 0.136, 6.132], [4.425, 3.103, 7.402], [7.179, 9.641, 5.32], [0.771, 4.534, 8.215], [8.822, 2.155, 8.361], [4.677, 1.736, 8.24], [5.515, 4.211, 9.477], [8.435, 2.931, 6.994], [2.832, 7.85, 11.245], [0.968, 1.881, 17.193], [3.217, 4.295, 12.9], [3.078, 0.945, 10.741], [1.352, 7.004, 6.246], [7.817, 1.752, 6.009], [5.42, 7.312, 5.159], [9.778, 3.491, 6.294], [0.486, 8.783, 10.303], [3.579, 0.453, 5.803], [7.636, 2.475, 11.903], [2.006, 3.444, 6.184], [4.407, 7.721, 10.892], [9.753, 10.49, 5.652], [1.272, 7.04, 7.88], [4.852, 6.178, 10.957], [5.799, 8.831, 5.725], [4.977, 0.856, 14.5], [2.869, 7.014, 5.698], [1.777, 1.638, 11.474], [7.788, 0.97, 8.775], [6.238, 1.427, 8.564], [0.658, 9.84, 6.148], [8.029, 4.477, 10.184], [2.009, 0.063, 5.594], [0.897, 6.226, 10.341], [0.725, 9.852, 7.757], [7.884, 0.43, 10.289], [9.67, 0.827, 12.184], [3.978, 0.544, 7.381], [3.627, 3.347, 6.006], [1.222, 7.604, 11.138], [0.097, 0.854, 9.757], [5.976, 8.555, 7.318], [4.214, 4.76, 5.407], [7.401, 4.099, 7.517], [1.774, 5.031, 13.096], [0.724, 7.429, 12.668], [2.482, 10.272, 9.782], [8.573, 3.765, 11.541], [1.509, 5.785, 8.919], [8.073, 0.91, 11.826], [3.517, 4.071, 11.33], [0.938, 10.028, 9.346], [8.524, 4.732, 12.863], [4.566, 9.791, 5.242], [4.319, 6.324, 5.902], [10.071, 3.168, 11.197], [3.04, 5.336, 9.159], [6.393, 3.655, 21.181], [8.981, 1.902, 22.28], [3.73, 8.904, 22.272], [2.136, 3.542, 17.33], [8.983, 8.902, 22.277], [7.834, 0.156, 22.705], [4.984, 5.403, 20.696], [2.262, 5.404, 20.892], [1.147, 3.655, 21.183], [4.923, 5.497, 18.551], [2.156, 0.503, 15.176], [10.035, 1.873, 18.606], [8.98, 5.401, 22.279], [5.024, 3.658, 22.656], [9.067, 4.939, 16.711], [8.846, 0.13, 18.916], [-0.226, 7.157, 22.646], [6.147, 8.986, 17.088], [3.57, 7.14, 18.902], [1.147, 7.155, 21.176], [4.109, 6.171, 16.69], [7.832, 3.655, 22.707], [1.262, 5.393, 17.221], [-0.227, 3.65, 22.653], [4.891, 8.62, 14.338], [0.864, 0.104, 18.994], [2.205, 7.234, 17.387], [2.156, 0.06, 17.287], [2.221, 6.991, 14.872], [6.396, 7.15, 21.177], [3.602, 0.159, 18.813], [2.26, 1.907, 20.896], [3.404, 8.89, 16.98], [3.296, 2.733, 13.301], [8.631, 9.024, 16.978], [-0.265, 1.897, 20.697], [4.825, 1.911, 18.582], [7.514, 5.401, 20.886], [6.15, 7.235, 18.973], [4.981, 1.913, 20.696], [6.397, 0.155, 21.178], [2.26, 8.906, 20.884], [10.008, 8.875, 18.544], [5.023, 0.156, 22.644], [7.476, 0.178, 17.468], [4.719, 8.918, 18.569], [7.834, 7.148, 22.705], [8.892, 7.033, 18.509], [7.509, 1.907, 20.891], [2.583, 7.159, 22.703], [0.909, 8.85, 17.092], [3.73, 1.906, 22.282], [0.858, 7.164, 19.024], [1.144, 0.155, 21.178], [8.818, 3.674, 18.794], [2.583, 0.153, 22.703], [0.831, 3.63, 19.064], [-0.268, 8.906, 20.692], [5.024, 7.155, 22.648], [7.38, 7.347, 17.195], [4.206, 6.82, 14.834], [2.583, 3.658, 22.713], [3.732, 5.405, 22.282], [10.126, 5.355, 18.514], [4.983, 8.901, 20.689], [6.564, 5.34, 17.341], [6.139, 0.19, 19.03], [6.181, 3.59, 19.014], [-0.261, 5.4, 20.699], [-0.211, 5.921, 14.62], [-0.226, 0.15, 22.651], [7.506, 8.902, 20.895], [5.35, 8.572, 11.847], [7.456, 3.734, 15.343], [4.292, 5.304, 13.624], [6.242, 1.956, 17.122], [8.672, 1.86, 17.062], [4.044, 0.361, 11.926], [2.751, 3.616, 15.503], [5.299, 10.022, 13.111], [3.392, 1.821, 14.947], [8.492, 5.216, 14.761], [7.113, 0.032, 12.802], [3.717, 3.792, 18.535], [7.505, 3.558, 17.327], [7.423, 6.678, 15.184]]}, "run_times": ["melt and quench of 2 cells with the learned potential PET-MAD, 64 runs (158 atoms): 1,997 to 5,531 s each on 4 vCPUs (AMD EPYC, Intel Xeon).", "r²SCAN relaxation, 128 runs (158 atoms): 118 to 1,079 s each on 16 vCPUs (AMD EPYC, Intel Xeon).", "HSE06 single point, 4 runs (158 atoms): 459 to 984 s each on 16 vCPUs (AMD EPYC, Intel Xeon)."]}